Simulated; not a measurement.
{"series": "Single impacts of Kr at 25 eV on bare Ru(0001), along the normal", "what_changes": "the aim", "about": "These values are gathered from the members' own records, and the series may have further members that aren't given here. A pair of members is compared in the methods that have both. The methods disagree on it if two put it in opposite orders, each by more than any stated margin, and it's otherwise too close to tell if one is within that margin. Signs are counted likewise. A percentage is null where the mean size is within the margin. Agreement between methods doesn't show that they're right.", "quantities": [{"quantity": "the share of its energy that the projectile takes away, in %", "methods_and_checks": ["Each value is from one trajectory of a neutral atom into a slab at rest, by Born–Oppenheimer dynamics in VASP in the functional that is named. In r²SCAN this method passed our check against measured scattering and trapping of noble gases on Pt and W, which doesn't test damage or sputtering. The periodic cells are small, which can change what leaves and the damage. Such cells were tested against much larger ones with Ar, on a learned potential. Where either cell lost an atom off its top, both lost as many in about 70%. The counts of broken bonds differed by 28% of their mean. Bonds are judged by distance."], "members": [{"member": "a point 0.1 Å from the highest Ru atom", "note": "In r²SCAN: The Kr is reflected, and keeps 2.42 eV (9.7% of its energy). Nothing else leaves within 702 fs. No bond is left broken or new. Its own record lists a doubt.", "r²SCAN": 9.7, "PBEsol": 8.6, "RPBE": 11.3}, {"member": "point 1 of an evenly scattered sequence", "note": "In r²SCAN: The Kr is reflected, and keeps 4.98 eV (19.9% of its energy). Nothing else leaves within 580 fs. No bond is left broken or new.", "r²SCAN": 19.9}]}, {"quantity": "the projectile's greatest depth beneath the host's highest atom, in Å", "methods_and_checks": ["Each value is from one trajectory of a neutral atom into a slab at rest, by Born–Oppenheimer dynamics in VASP in the functional that is named. In r²SCAN this method passed our check against measured scattering and trapping of noble gases on Pt and W, which doesn't test damage or sputtering."], "members": [{"member": "a point 0.1 Å from the highest Ru atom", "note": "Its own record lists a doubt.", "r²SCAN": -1.42, "PBEsol": -1.41, "RPBE": -1.42}, {"member": "point 1 of an evenly scattered sequence", "r²SCAN": -1.11}]}, {"quantity": "the greatest kinetic energy of any of the slab's atoms, in eV", "methods_and_checks": ["Each value is from one trajectory of a neutral atom into a slab at rest, by Born–Oppenheimer dynamics in VASP in the functional that is named. In r²SCAN this method passed our check against measured scattering and trapping of noble gases on Pt and W, which doesn't test damage or sputtering."], "members": [{"member": "a point 0.1 Å from the highest Ru atom", "note": "Its own record lists a doubt.", "r²SCAN": 16.33, "PBEsol": 16.67, "RPBE": 16.07}, {"member": "point 1 of an evenly scattered sequence", "r²SCAN": 11.17}]}, {"quantity": "the potential energy at the step with the greatest force on the projectile, in eV", "methods_and_checks": ["Single points in VASP on structures from one r²SCAN trajectory for each member, counted from the slab at rest and the projectile far away. All the methods share those structures, and what an impact leaves is partly chance, so their agreement doesn't make a jump between members a trend. No such energy has been checked against a measurement."], "members": [{"member": "a point 0.1 Å from the highest Ru atom", "note": "Its own record lists a doubt.", "r²SCAN": 14.98, "r²SCAN+rVV10": 14.71, "PBEsol": 14.22, "RPBE": 15.82}, {"member": "point 1 of an evenly scattered sequence", "r²SCAN": 12.9, "r²SCAN+rVV10": 12.62, "PBEsol": 12.09, "RPBE": 13.77}], "agreement": {"margin": 0.2, "all methods": {"on_each_member's_sign": {"agree": 2, "disagree": 0}, "on_each_pair's_order": {"agree": 1, "disagree": 0}}, "r²SCAN+rVV10 against r²SCAN": {"on_each_member's_sign": {"agree": 2, "disagree": 0}, "on_each_pair's_order": {"agree": 1, "disagree": 0}, "mean_difference": -0.275, "mean_absolute_difference_as_percent_of_the_mean_size": 2.0, "mean_absolute_difference_in_changes_between_members_as_percent_of_their_mean_size": 0.5}, "PBEsol against r²SCAN": {"on_each_member's_sign": {"agree": 2, "disagree": 0}, "on_each_pair's_order": {"agree": 1, "disagree": 0}, "mean_difference": -0.785, "mean_absolute_difference_as_percent_of_the_mean_size": 5.6, "mean_absolute_difference_in_changes_between_members_as_percent_of_their_mean_size": 2.4}, "RPBE against r²SCAN": {"on_each_member's_sign": {"agree": 2, "disagree": 0}, "on_each_pair's_order": {"agree": 1, "disagree": 0}, "mean_difference": 0.855, "mean_absolute_difference_as_percent_of_the_mean_size": 6.1, "mean_absolute_difference_in_changes_between_members_as_percent_of_their_mean_size": 1.4}}}]}